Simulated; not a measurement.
{"formula": "KGdCu2F8", "space_group": "I422", "property": "refractive index and optical absorption", "method": {"name": "r²SCAN by independent particles, moved to HSE06's gap, without excitons, local fields, phonons or spin–orbit coupling", "program": "dft", "known_error": "We have no test on magnets, and in our tests on 54 other crystals with direct gaps over 1.2 eV, it missed the refractive index measured below the gap by 3% on average."}, "notes": ["The onsets share the error of HSE06's gap. In our tests on 44 magnetic insulators of 3d metals, HSE06 missed the measured gap, mostly an edge of absorption, by 0.7 eV on average, and was usually too wide.", "The remaining notes are on the crystal's structure and ground state.", "r²SCAN can choose the wrong magnetic order, or give one to a crystal that really has none."], "caution": "Some of these results are doubtful; see the notes after them.", "structure": {"cell": {"a": 5.675, "c": 10.337}, "sites": [["K", "2a", 0, 0, 0], ["Gd", "2b", 0, 0, 0.5], ["Cu", "4d", 0, 0.5, 0.25], ["F", "16k", 0.1453, 0.3077, 0.6241]], "relaxed_in": "r²SCAN", "starting_structure": "a calculated one, made by putting other elements into a structure from the Materials Project or the Crystallography Open Database and relaxing it with the learned potential PET-OMat"}, "values": {"refractive_index_at_long_wavelengths": 1.49, "electronic_permittivity": 2.23, "refractive_index_at_589_nm": 1.5, "refractive_index_at_589_nm_by_polarisation": {"across c": 1.49, "along c": 1.52}, "birefringence_at_long_wavelengths": 0.02, "birefringence_at_589_nm": 0.022, "abbe_number": 80, "onset_of_direct_absorption_at_1_per_μm_eV": 5.62, "onset_above_band_gap_eV": 0.06, "onset_of_direct_absorption_at_10_per_μm_eV": 5.75, "direct_absorption_at_589_nm_per_μm": 0, "efficiency_of_an_ideal_solar_cell_0.5_μm_thick_by_direct_absorption_percent": 0.0}, "ground_state": {"method": "r²SCAN", "program": "dft", "energy_above_hull_meV_per_atom": 20, "magnetic_order": "antiferromagnetic"}, "notes_on_the_results": {"notes": ["Every transition is moved up by 3.12 eV, which makes the least direct gap 5.62 eV, as in HSE06. The band gap in HSE06 is 5.56 eV, and without phonons nothing is absorbed between the two.", "The transition across r²SCAN's least direct gap is forbidden or nearly so: its Kane energy 2|p|²/m is under 0.01 eV. No transition at that point up to 3.0 eV higher has a mean Kane energy of 1 eV.", "Up to 13 eV, the mean ε₂, smoothed by 0.1 eV, has 5 peaks, of which the lowest in energy and the most prominent are 0.36 at 5.8 eV, 1.3 at 8.6 eV, 1.6 at 9.3 eV and 1.5 at 11.9 eV.", "The shift exceeds the gap that it corrects, so the strength of the absorption near the edge is uncertain. Where that absorption is strong, the index is uncertain too, even at long wavelengths. In a magnet one shift for all transitions is crude, and those within an ion's own shell, which colour many such crystals, are missing. r²SCAN misplaces the f levels of Gd, so the transitions from or to them are unreliable.", "The remaining notes are on the crystal's structure and ground state.", "Without a U, the gap in r²SCAN of a compound with moments on an open d shell can be several times too narrow."]}, "run_times": {"this_property": ["HSE06 single point with band energies (24 atoms, 32 k-points, bands at 1 k-point, spin-polarised): 32 s on 16 vCPUs (AMD EPYC).", "r²SCAN single point with independent-particle optics (24 atoms, 128 k-points, 217 bands, k·p interpolation between the k-points, spin-polarised): 1.9 min on 16 vCPUs (Intel Xeon).", "r²SCAN single point with independent-particle optics (24 atoms, 128 k-points, 1 k-point for the optics, 59 empty bands, spin-polarised): 2.5 min on 16 vCPUs (Intel Xeon).", "Together these used 78 vCPU-minutes."]}}